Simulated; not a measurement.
{"formula": "Ni2FeS4", "space_group": "Fd-3m", "property": "magnetic ground state among collinear orders", "method": {"name": "r²SCAN", "program": "dft", "known_error": "On metals of V to Ni other than oxides and halides in our tests, it told rightly whether a magnet has a net moment or is an antiferromagnet in 82 of 96, made strong magnets' net moments 14% too large on average, and gave moments to 13 of 22 that have no magnetic order. Its competing phases and elements may have used any of our builds. Put on one zero, their energies agreed within 0.13 meV per atom in nine of ten, but about one magnetic run in fifty ended in another state."}, "notes": ["The moments are spins alone, and a site's is that within a sphere whose radius is about 0.4 of its atom's shortest bond.", "Moments that are too large can reverse the polarisation's sign, as they do in iron.", "In our tests r²SCAN made most magnetic metals' net moments too large, a few by over half. A weak moment can be several times too large, and even a large one may not be real.", "Without a U, r²SCAN can turn an insulating sulfide or selenide with moments into a metal, as r²SCAN did GaV₄S₈ in our tests, though most such metals had no gap in HSE06 either."], "caution": "Some of these results are doubtful; see the notes after them.", "structure": {"origin_choice": 2, "cell": {"a": 9.639}, "sites": [["Ni", "16c", 0, 0, 0], ["Fe", "8b", 0.375, 0.375, 0.375], ["S", "32e", 0.2408, 0.2408, 0.2408]], "relaxed_in": "r²SCAN", "starting_structure": "a calculated one from the Alexandria database"}, "values": {"magnetic_order": "ferrimagnetic", "kind_of_order_is_decided_in_this_method": true, "net_moment_μB_per_formula_unit": 1.79, "magnetisation_T": 0.19, "site_moments_μB": {"Ni": -0.86, "Fe": 3.18}, "spin_polarisation_at_fermi_level_percent": -58, "list_of_orders": [{"order": "parallel spins on Fe with Ni opposed", "energy_meV_per_magnetic_atom": 0}, {"order": "spins opposed in 1/4 of the Fe–Fe pairs at 4.17 Å", "energy_meV_per_magnetic_atom": 97}, {"order": "spins opposed in half of the Fe–Fe pairs at 4.17 Å", "energy_meV_per_magnetic_atom": 131}, {"order": "spins opposed in all of the Fe–Fe pairs at 4.17 Å", "energy_meV_per_magnetic_atom": 145}]}, "ground_state": {"method": "r²SCAN", "program": "dft", "energy_above_hull_meV_per_atom": 0}, "notes_on_the_results": {"notes": ["By their coarse meshes of k-points, the list's energies can be several meV off.", "The polarisation is averaged over about 0.1 eV, and is negative since it favours the minority spin.", "Spins are parallel out to 3.41 Å, and opposed in all of the Fe–Ni pairs at 4.00 Å and in none of the Fe–Fe pairs at 4.17 Å.", "This is the lowest state found from 17 collinear starts. The list's distances and energies, per Ni or Fe atom, are from rougher runs with fewer k-points, on the structure relaxed from parallel spins. With the two compared states relaxed and with the full k-points, the best other state whose large spins aren't parallel lies 92 meV per Ni or Fe atom higher. The list leaves out further states, from +152 up.", "It isn't a half-metal: the majority spin has a gap of 0.58 eV, but the Fermi level lies 0.23 eV below it."]}}